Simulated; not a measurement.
{"step": "CHOH* → CH* + OH*", "face": "Cu(111)", "about": "Part of a network of reactions for the thermal atomic layer deposition of Cu on itself. The slab was cut from the crystal at rev-vdW-DF2's lattice (a = 3.608 Å), and is 6.2 Å thick, with its lowest 50% of atoms held. In rev-vdW-DF2's tests of this slab with Cl, CO and an adatom, a finer k-mesh than the energies' moved an energy of adsorption by up to 0.02 eV (1.4%), a wider cell (where the site was the same) by 0.03 eV (2.2%), and more held layers by 0.04 eV (3.0%), where the percentages are of those energies' mean size.", "method": "Plane-wave PAW DFT in our DFT code. rev-vdW-DF2 made the structures and vibrations, from starts that learned potentials proposed, and r²SCAN+rVV10, optB88-vdW and RPBE are single points on those structures. optB88-vdW is close kin to rev-vdW-DF2, so their agreement shows little, and RPBE has no dispersion, so it binds large fragments too weakly. A star marks what is adsorbed. Each fragment is alone in its cell on a clean face, where a film that grows is crowded and rough. Energies are electronic, with no zero-point energy unless they say so. The slab is Cu64, with its lowest 32 atoms held, in a cell of 0.90 nm² by 22.5 Å, with a dipole correction. Its k-mesh is 2×2 shifted for structures and 4×4 shifted for energies, which are extrapolated from a Gaussian smearing of 0.2 eV. Each energy had a search for lower electronic states. rev-vdW-DF2's also tested for a magnet, and the other methods have spin only where it found one. Wavenumbers are with the slab held still, so by the reduced mass the stretch of a bond to one of its atoms is too low, by up to about half where that atom is much the lighter. Reactants and products are each at their lowest found, and apart, from runs that aren't among those timed here. Atoms count as bonded within 1.22 times the sum of their covalent radii plus 0.1 Å, and hollows of different stacking aren't told apart.", "search": "The learned potential PET-MAD began 18 scans and 40 guesses with the bonds half made, and refined the lowest, which it also tried at 24 other places. Another learned potential climbed from 32 copies of the lowest tops. DFT tried 2 of the lowest paths, and a lower one may exist. Moves between sites and conformers are taken to be faster than the step. One calculator jumped between all these structures, which is the likely cause of any warning on its trajectory's energy.", "known_errors": ["Against 15 barriers of small molecules on Ru, Rh, Ir and NiAl, derived from measurements (three are those of functionals that match molecular beams, one of them RPBE), the mean absolute error was 0.41 eV (46% of the mean size) in rev-vdW-DF2, 0.50 (55%) in r²SCAN+rVV10, 0.35 (39%) in optB88-vdW and 0.16 (18%) in RPBE. On average rev-vdW-DF2 put the 7 from the gas 0.56 eV (77%) too low, the 5 splittings on the surface 0.29 eV (31%) too low and the 3 recombinations 0.28 eV (22%) too high. In rev-vdW-DF2, 29 differences between them of over 0.2 eV (0.87 on average) were 58% off, and 86% had the right sign. So rev-vdW-DF2 missed our pass mark (0.2 eV and 25%, with differences under 50% off and 85% right in sign). RPBE met it. Trends between faces are barely tested. No measured case had a halogen, a precursor or a large ligand, or was on Mo or a silicide.", "A random 162 steps were searched again on PET-MAD alone, about three times as hard and from another seed. In rev-vdW-DF2 its top was over 0.1 eV lower (about 14% of a typical barrier) in 24, and that much higher in 11. Only 10 of the lower ones were converged saddles that lead to the products, and those were at most 0.5 eV lower.", "As a test of the program alone, VASP made r²SCAN+rVV10 single points on the same structures for 1099 steps of smaller fragments without spin. Its barriers differed from our DFT code's by a mean 0.004 eV (0.6% of their mean size), and by at most 0.03."], "outcome": "The top is a saddle that was converged on DFT's forces, with a negative curvature along its mode. DFT relaxations from its two sides gave the structures before and after it. Those could stop at 0.05 eV/Å, so either may be a shelf and no true minimum.", "top_above_the_reactants_eV": {"rev-vdW-DF2": 0.98, "r²SCAN+rVV10": 0.84, "optB88-vdW": 0.97, "RPBE": 1.18, "range": "0.34 eV, 34% of their mean size (0.14 eV without RPBE)"}, "reaction_energy_eV": {"rev-vdW-DF2": -0.14, "r²SCAN+rVV10": -0.48, "optB88-vdW": -0.15, "RPBE": 0.12, "range": "0.60 eV, 270% of their mean size (0.34 eV without RPBE)", "signs": "differ, but only by RPBE's"}, "rates": {"about": "By transition-state theory, at kT/h over the highest in free energy of the top and the two sides, with no tunnelling, diffusion or count of equivalent paths. Where two fragments meet, a constant is per site, and is to be multiplied by both coverages. The adsorbate's atoms vibrate harmonically on a rigid slab, with imaginary modes and those under 50 cm⁻¹ raised to that, which understates the entropy of what is loosely bound.", "°C": [200, 300, 400], "forward": {"rev-vdW-DF2_zero_point_change_to_the_top_eV": -0.1, "rev-vdW-DF2_prefactor_over_the_top_at_300_°C_per_s": "2.7e+12", "log10_rate_constant_per_s": {"rev-vdW-DF2": [3.0, 4.7, 5.9], "r²SCAN+rVV10": [4.4, 5.9, 6.9], "optB88-vdW": [3.1, 4.8, 5.9], "RPBE": [0.9, 2.9, 4.4], "range": [3.5, 3.0, 2.5], "range_without_RPBE": [1.4, 1.2, 1.0]}}, "backward": {"rev-vdW-DF2_zero_point_change_to_the_top_eV": -0.02, "rev-vdW-DF2_prefactor_over_the_top_at_300_°C_per_s": "1.5e+13", "log10_rate_constant_per_s": {"rev-vdW-DF2": [1.4, 3.5, 5.0], "r²SCAN+rVV10": [-0.8, 1.7, 3.4], "optB88-vdW": [1.4, 3.5, 5.0], "RPBE": [2.2, 4.1, 5.5], "range": [3.0, 2.4, 2.1], "range_without_RPBE": [2.2, 1.8, 1.6]}}}, "in_rev-vdW-DF2": {"apart": {"CHOH*": "C to 2 Cu", "CH*": "C to 3 Cu", "OH*": "O to 3 Cu"}, "along_the_path": {"before": {"eV_against_the_top_on_the_structures_mesh": -0.89, "parting_C1–O3_Å": 1.37, "bonded": "C to 2 Cu"}, "top": {"eV_against_the_top_on_the_structures_mesh": 0.0, "parting_C1–O3_Å": 1.97, "bonded": "C to 3 Cu; O to 2 Cu"}, "after": {"eV_against_the_top_on_the_structures_mesh": -0.99, "parting_C1–O3_Å": 3.98, "bonded": "C to 3 Cu; O to 3 Cu"}}, "at_the_top": {"bonds_to_the_slab_Å": {"C1–Cu(s)": [1.9, 1.99, 2.0], "O3–Cu(s)": [2.07, 2.16]}, "own_bonds_Å": {"C1–H2": 1.1, "O3–H4": 0.98}, "bader_charge_e": -0.76, "bader_charges_e": {"C1": -0.39, "H2": 0.08, "O3": -0.99, "H4": 0.54}, "work_function_eV": {"clean": 5.02, "with_it": 4.63}, "d_band_centre_of_the_bonded_atoms_when_clean_eV": -2.44, "largest_move_of_a_slab_atom_Å": 0.15, "wavenumbers_cm-1": "358i 122 187 287 368 408 490 610 739 890 3034 3534", "structure_Å": "C1 0.00 0.00 1.31; H2 -0.25 0.12 2.37; O3 1.90 -0.31 1.72; H4 2.31 0.26 2.40; Cu(s) -0.09 -1.41 0.04; Cu(s) -1.26 0.94 0.08; Cu(s) 1.25 1.00 0.12; Cu(s) 2.61 -1.33 0.07"}}, "run_times": ["a search for a fragment's poses with the learned potential PET-MAD (68 atoms): 122 s on 16 vCPUs (Intel Xeon).", "a search for a step's saddles with the learned potential PET-MAD (68 atoms): 466 s on 16 vCPUs (AMD EPYC).", "rev-vdW-DF2 search for a saddle and its ends in our DFT code, with the learned potential PET-MAD choosing the steps (68 atoms): 525 s on 16 vCPUs (AMD EPYC).", "rev-vdW-DF2 relaxation of a slab in our DFT code (64 atoms): 33 s on 16 vCPUs (AMD EPYC).", "rev-vdW-DF2 single point on a slab in our DFT code, with a search for lower electronic states, 3 runs (64 to 68 atoms): 61 to 339 s each on 16 vCPUs (AMD EPYC, Intel Xeon).", "r²SCAN+rVV10 single point on a slab in our DFT code, with a search for lower electronic states, 2 runs (64 to 68 atoms): 156 to 246 s each on 16 vCPUs (AMD EPYC, Intel Xeon).", "optB88-vdW single point on a slab in our DFT code, with a search for lower electronic states, 2 runs (64 to 68 atoms): 51 to 68 s each on 16 vCPUs (AMD EPYC).", "RPBE single point on a slab in our DFT code, with a search for lower electronic states, 2 runs (64 to 68 atoms): 42 to 51 s each on 16 vCPUs (AMD EPYC).", "searches for saddles and their ends with a learned potential, and not DFT (68 atoms): 13 s on one shared H100.", "rev-vdW-DF2 force constants of an adsorbate by finite differences in our DFT code (68 atoms): 406 s on 16 vCPUs (Intel Xeon)."]}